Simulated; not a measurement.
{"formula": "AgAl3As2Se2", "space_group": "P-4m2", "property": "point defect", "of": {"defect": "Si on Al's site", "site": ["Al", "1d", 0, 0, 0.5]}, "method": {"name": "r²SCAN supercell at one k-point, searched from several starting structures in PBEsol, corrected for its size, and set against HSE06's band edges", "program": "VASP 6.6.1, with our DFT code for the band edges and the permittivity, and pydefect 0.10.1 for the correction", "known_error": "Twenty donors' levels were 0.15 eV from measured ones on average, but the seven deeper than 0.1 eV were 0.4 off and the worst 1.4; formation energies were 0.5 eV off for Schottky and Frenkel pairs, nearly all in halides, and a like calculation of neutral oxygen vacancies was 0.8 eV off."}, "notes": ["Charges from +1 to −1 were calculated, in a supercell of 64 atoms whose images lie 11.3 Å apart. There, at one mean-value k-point, away from Γ, VASP relaxed twelve defect structures with PBEsol, and then, with r²SCAN, the best at each charge that the defect held. A relaxation stops, often at its first step in the second functional, once it is predicted to gain under 4 meV more in the first or 8 meV in the second, and that gain is counted. One that runs out of steps may have up to 50 meV left. The size correction (after Kumagai and Oba) uses a static permittivity of 8.9 to 9.4 by axis. Of two sites it is on the one that is lowest at a charge of +1, by 0.37 eV in PBEsol. Its other charges were started only there, and on another site its levels may differ.", "Only the nearest neighbours are listed, so longer bonds may be left out.", "The remaining notes are on the crystal's structure and ground state.", "r²SCAN puts Cu's and Ag's filled d levels too high, so such a compound's gap is typically 0.6 to 1.1 eV too narrow, and can close."], "caution": "Some of these results are doubtful; see the notes after them.", "structure": {"cell": {"a": 3.989, "c": 11.963}, "sites": [["Ag", "1a", 0, 0, 0], ["Al", "1d", 0, 0, 0.5], ["Al", "2f", 0.5, 0.5, 0.2622], ["As", "2g", 0, 0.5, 0.3806], ["Se", "2g", 0, 0.5, 0.8536]], "relaxed_in": "r²SCAN", "starting_structure": "a calculated one, made by putting other elements into a structure from the Materials Project or the Crystallography Open Database and relaxing it with the learned potential PET-OMat"}, "values": {"host_band_gap_eV": 2.06, "stable_charges": [1, 0], "further_charges_may_be_stable": true, "transition_levels": [{"charges": "+1/0", "above_valence_band_eV": null, "below_conduction_band_eV": null}], "formation_energy_with_fermi_level_at_valence_band_top_eV": {"+1": -0.54, "0": null, "-1": 3.39}, "formation_energy_with_fermi_level_in_mid_gap_eV": 0.49, "growth_for_these_energies": {"favours_the_defect": "most", "chemical_potentials_from_elements_at_0_K_eV": {"Si": -0.18, "Al": -1.17}, "in_equilibrium_with": ["the phases into which the crystal would decompose, in its place", "elemental Ag", "solid AlAs from the Materials Project", "solid AgAlSe₂ from the Materials Project", "solid Al₂Se₃ from the Materials Project", "solid SiAs₂ from the Materials Project"]}, "unpaired_electrons": {"+1": 0, "0": 1}}, "ground_state": {"method": "r²SCAN", "program": "our DFT code", "energy_above_hull_meV_per_atom": 18, "magnetic_order": "none"}, "notes_on_the_results": {"notes": ["Aligned by the mean electrostatic potential, HSE06's valence-band top lies 0.34 eV below r²SCAN's, and its conduction-band bottom 0.08 eV above r²SCAN's, whose gap is 1.64 eV with the supercell's settings. Unless it is said below, a deep level stays put while those edges move, so its depth changes by that edge's shift.", "It isn't known whether the defect can turn negative.", "At a charge of +1, it has 4 As at 2.39 Å, where Al had 4 As at 2.45 Å. At a charge of 0 the defect has the localised electron. 26% of its orbital is on one Si, with 38% in all on three As nearby. The Si's 4 bonds to As, of 2.39 Å, lengthen by between 0.05 and 0.09 Å.", "At a charge of −1 it or the atoms near it can rearrange, but the best such structure that was found misses being stable by 0.03 eV where it comes nearest: it has 3 As at 2.40 Å and 1 Al at 2.90 Å, where Al had 4 As at 2.45 Å (of which 1 As is now 3.70 Å away), and lies 1.4 Å off the site.", "These energies put the crystal 18 meV per atom above its competing phases of other formulas, which is within the functional's error, so it is taken as level with them, which narrows the chemical potentials' range or fixes them.", "The following capture's numbers are only for information, and aren't settled, since the energy of one of its two charges isn't. At a charge of 0 the defect can capture a hole from the valence-band top, which frees 1.84 eV. The atoms then move, by 3.4 amu^½ Å in mass-weighted distance, and give 0.35 eV to phonons, so the emission peaks at 1.49 eV. Of that relaxation, 0.05 eV is the correction for the cell's size, mostly for the ions' polarisation beyond it. The motion and its forces are only those within the cell. By the forces that set off that motion, the phonons' mean energy is 29 meV, and so the Huang–Rhys factor is 12. That makes the band 0.24 eV wide at half its height in the cold, and 0.33 eV at 300 K. The two states' parabolas cross 1.6 eV up, which is the classical barrier to capture without light. Any error in HSE06's gap passes into these energies.", "At a charge of 0 the electron is loosely trapped. In our tests such ones came out up to 1.1 eV deeper than in HSE06, so that charge's energy and levels aren't settled.", "These numbers aren't settled, and are only for information. With the Fermi level at the valence-band top, the formation energy came out at 1.30 eV at a charge of 0. A localised carrier's energy is from an orbital of the distorted cell without it, and moves with its band edge from r²SCAN to HSE06. Counted from the valence-band top, the runs put the level (+1/0) at 1.84 eV.", "With the Fermi level less than 0.54 eV above the valence-band top its energy is below zero, so it would form until it had pushed the Fermi level back."]}, "run_times": {"this_property": ["Our DFT code, r²SCAN single point (8 atoms, 50 k-points): 8 s on 4 vCPUs (AMD EPYC).", "Our DFT code, HSE06 single point with band energies (8 atoms, 50 k-points, bands at 2 k-points): 29 s on 16 vCPUs (AMD EPYC).", "Our DFT code, r²SCAN single point with band energies (8 atoms, 150 k-points, bands at 4 k-points): 11 s on 4 vCPUs (AMD EPYC).", "Our DFT code, r²SCAN DFPT Γ-point phonons, permittivity and Born charges with their ground state (8 atoms, 100 k-points, further k-points of its own for the field's response): 30 s on 16 vCPUs (AMD EPYC).", "pydefect, finite-size charge corrections, 15 runs: 2 to 4 s each on 4 vCPUs (AMD EPYC), summing to 44 s.", "Its runs, timed or not, include those on the perfect crystal, and any on an element, but not those behind its hull of competing phases."]}}